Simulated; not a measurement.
{"formula": "Ti3IrC", "space_group": "Imma", "property": "relaxed structure and formation energy", "method": {"name": "r²SCAN", "program": "dft", "known_error": "On alloys and other crystals with few anions or none in our tests, it missed measured formation enthalpies by 0.05 eV per atom and volumes by 1.5% on average. Its competing phases and elements may have used any of our builds. Put on one zero, their energies agreed within 0.13 meV per atom in nine of ten, but about one magnetic run in fifty ended in another state."}, "notes": ["A learned potential took the relaxation's first steps, and DFT finished it. No distortion of lower symmetry was looked for, except any that an order of spins or orbitals brings, so the crystal may be unstable against one.", "The values with spin–orbit coupling rest on a further run, with no atom moved. All the others leave it out.", "The hull is built from a list of measured and predicted phases of these elements, in the same method. Most of those were relaxed by a learned potential and then loosely by DFT, which in a few left the potential's cell as it was.", "In our tests the cohesive energies of 22 transition metals missed by 0.4 eV per atom on average, and a compound carries its elements' errors in proportion.", "The states at the Fermi level are averaged over about 0.1 eV.", "A label such as Ti1 counts that element's sites, in the structure's order.", "The formation energy is relative to ω-Ti (lower in r²SCAN than its usual form), fcc Ir and graphite.", "Our list of phases has no other structure of this formula, so none was compared."], "values": {"formation_energy_eV_per_atom": -0.84, "energy_above_hull_meV_per_atom": 45, "cohesive_energy_eV_per_atom": 6.6, "band_gap_eV": 0.0, "states_at_fermi_level_per_eV_per_atom": 0.63, "unenhanced_sommerfeld_coefficient_mJ_per_K2_per_mol_of_atoms": 1.5, "density_g_per_cm3": 8.21, "volume_Å3_per_atom": 14.07, "magnetic_order": "none", "formation_energy_with_spin_orbit_eV_per_atom": -0.842, "band_gap_with_spin_orbit_eV": 0.0, "states_at_fermi_level_with_spin_orbit_per_eV_per_atom": 0.64, "dimensions_of_bonding": 3, "is_polar": false, "nearest_neighbours_Å": {"Ti–C": 2.11, "Ti–Ir": 2.49}, "neighbours": {"Ti1": "2 C at 2.11 Å (152° apart), 3 Ir (1 at 2.49 and 2 at 2.97 Å) and 10 Ti (4 at 2.96, 4 at 3.01 and 2 at 3.49 Å) [1 more Ir at 3.40 Å]", "Ti2": "2 C at 2.11 Å (158° apart), 4 Ir (2 at 2.62 and 2 at 3.23 Å) and 9 Ti at 2.92 to 3.30 Å", "Ir": "11 Ti (5 at 2.49 to 2.62 and 6 at 2.97 to 3.23 Å)", "C": "6 Ti at 2.11 Å [CTi₆ octahedron]"}, "lowest_mixture_of_other_formulas": [{"formula": "Ti2Ir", "space_group": "I4/mmm", "share_of_atoms": 0.48, "formation_energy_eV_per_atom": -0.781, "structure_is_by_analogy": true}, {"formula": "Ti6C5", "space_group": "C2/m", "share_of_atoms": 0.44, "formation_energy_eV_per_atom": -0.984, "structure_is_from": "Alexandria"}, {"formula": "TiIr", "space_group": "Cmmm", "share_of_atoms": 0.08, "formation_energy_eV_per_atom": -0.957, "structure_is_from": "OQMD"}], "energy_above_that_mixture_meV_per_atom": 45}, "structure": {"cell": {"a": 5.834, "b": 8.193, "c": 5.888}, "sites": [["Ti", "4e", 0, 0.25, 0.0868], ["Ti", "8g", 0.25, 0.5486, 0.25], ["Ir", "4e", 0, 0.25, 0.5091], ["C", "4a", 0, 0, 0]], "relaxed_in": "r²SCAN", "before_relaxation": {"source": "a calculated one from the Open Quantum Materials Database", "space_group": "Imma", "cell": {"a": 5.847, "b": 8.206, "c": 5.911}, "sites": [["Ti", "4e", 0, 0.25, 0.0872], ["Ti", "8g", 0.25, 0.5495, 0.25], ["Ir", "4e", 0, 0.25, 0.5078], ["C", "4a", 0, 0, 0]]}}, "notes_on_the_results": {"notes": ["No lower state came from starting with parallel or opposed spins."]}, "run_times": {"relaxation_and_ground_state": ["The learned potential PET-MAD, first guess at the structure, which DFT may not use (10 atoms): 9 s on 4 vCPUs (Intel Xeon).", "r²SCAN single point, 7 runs (10 atoms): from 9 s (6×6×6 k-mesh, light settings) to 18 s (6×6×6 k-mesh, spin-polarised, light settings) on 4 vCPUs (AMD EPYC), summing to 1.7 min.", "r²SCAN single point, 4 runs (spin-polarised, light settings): from 14 s to 15 s (both of those: 10 atoms, 6×6×6 k-mesh) on 16 vCPUs (AMD EPYC), summing to 59 s.", "r²SCAN relaxation (10 atoms, 300 k-points, 6 steps): 10 s on 16 vCPUs (AMD EPYC).", "r²SCAN single point with band energies (10 atoms, 300 k-points, bands at 244 k-points): 13 s on 16 vCPUs (AMD EPYC).", "r²SCAN single point with density of states (10 atoms, 5×5×5 k-mesh, 10×10×10 k-mesh for the density of states): 10 s on 16 vCPUs (AMD EPYC).", "r²SCAN+SOC single point with density of states (10 atoms, 5×5×5 k-mesh, 10×10×10 k-mesh for the density of states): 21 s on 16 vCPUs (AMD EPYC).", "Together these used 38 vCPU-minutes."]}}